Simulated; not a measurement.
{"formula": "Mg14NbZn", "space_group": "Amm2", "property": "relaxed structure and formation energy", "method": {"name": "r²SCAN", "program": "dft", "known_error": "On alloys and other crystals with few anions or none in our tests, it missed measured formation enthalpies by 0.05 eV per atom and volumes by 1.5% on average. Its competing phases and elements may have used any of our builds. Put on one zero, their energies agreed within 0.13 meV per atom in nine of ten, but about one magnetic run in fifty ended in another state."}, "notes": ["A learned potential took the relaxation's first steps, and DFT finished it. No distortion of lower symmetry was looked for, except any that an order of spins or orbitals brings, so the crystal may be unstable against one.", "The hull is built from a list of measured and predicted phases of these elements, in the same method. Most of those were relaxed by a learned potential and then loosely by DFT, which in a few left the potential's cell as it was.", "In our tests the cohesive energies of 22 transition metals missed by 0.4 eV per atom on average, and a compound carries its elements' errors in proportion.", "The states at the Fermi level are averaged over about 0.1 eV.", "A label such as Mg1 counts that element's sites, in the structure's order.", "The formation energy is relative to hcp Mg, bcc Nb and hcp Zn.", "The relaxed crystal is itself among the listed phases, one from the Materials Project.", "r²SCAN can give a metal moments that are too large, or that the real one lacks, and can choose the wrong order."], "caution": "Some of these results are doubtful; see the notes after them.", "values": {"formation_energy_eV_per_atom": 0.065, "energy_above_hull_meV_per_atom": 88, "cohesive_energy_eV_per_atom": 1.93, "band_gap_eV": 0.0, "states_at_fermi_level_per_eV_per_atom": 0.39, "unenhanced_sommerfeld_coefficient_mJ_per_K2_per_mol_of_atoms": 0.91, "density_g_per_cm3": 2.43, "volume_Å3_per_atom": 21.32, "magnetic_order": "antiferromagnetic", "kind_of_order_is_decided_in_this_method": true, "net_moment_μB_per_formula_unit": 0.0, "dimensions_of_bonding": 3, "is_polar": true, "nearest_neighbours_Å": {"Mg–Zn": 3.0, "Mg–Nb": 3.01, "Mg–Mg": 3.02}, "neighbours": {"Mg1, Mg2 and Mg5": "12 Mg at 3.09 to 3.19 Å [anticuboctahedron]", "Mg3": "1 Nb at 3.03 Å and 11 Mg at 3.08 to 3.21 Å [anticuboctahedron]", "Mg4": "1 Zn at 3.03 Å and 11 Mg at 3.06 to 3.19 Å [anticuboctahedron]", "Mg6": "8 Mg at 3.02 to 3.15 Å, 2 Zn at 3.08 and 3.20 Å and 2 Nb at 3.11 and 3.17 Å [anticuboctahedron]", "Mg7": "1 Zn at 3.00 Å, 1 Nb at 3.01 Å and 10 Mg at 3.02 to 3.21 Å [anticuboctahedron]", "Nb": "10 Mg at 3.01 to 3.17 Å and 2 Zn at 3.11 Å [anticuboctahedron]", "Zn": "10 Mg at 3.00 to 3.20 Å and 2 Nb at 3.11 Å [anticuboctahedron]"}, "lowest_mixture_of_other_formulas": [{"formula": "Mg", "share_of_atoms": 0.875}, {"formula": "Nb6Zn7", "space_group": "R-3m", "share_of_atoms": 0.116, "formation_energy_eV_per_atom": -0.204, "structure_is_from": "the Materials Project"}, {"formula": "Nb", "share_of_atoms": 0.009}], "energy_above_that_mixture_meV_per_atom": 88}, "structure": {"cell": {"a": 10.045, "b": 6.216, "c": 10.924}, "sites": [["Mg", "2a", 0, 0, 0], ["Mg", "2a", 0, 0, 0.5006], ["Mg", "4c", 0.2525, 0, 0.163], ["Mg", "4c", 0.2577, 0, 0.6627], ["Mg", "4d", 0, 0.2488, 0.7516], ["Mg", "4e", 0.5, 0.2463, 0.2528], ["Mg", "8f", 0.26, 0.2472, 0.919], ["Nb", "2b", 0.5, 0, 0.0045], ["Zn", "2b", 0.5, 0, 0.4979]], "relaxed_in": "r²SCAN", "before_relaxation": {"source": "a calculated one from the Alexandria database", "space_group": "Amm2", "cell": {"a": 10.115, "b": 6.221, "c": 10.918}, "sites": [["Mg", "2a", 0, 0, 0], ["Mg", "2a", 0, 0, 0.5003], ["Mg", "4c", 0.2547, 0, 0.162], ["Mg", "4c", 0.2569, 0, 0.6637], ["Mg", "4d", 0, 0.2498, 0.7515], ["Mg", "4e", 0.5, 0.247, 0.252], ["Mg", "8f", 0.2617, 0.2467, 0.9197], ["Nb", "2b", 0.5, 0, 0.0042], ["Zn", "2b", 0.5, 0, 0.5]]}}, "notes_on_the_results": {"notes": ["Another structure of this formula, one from the Materials Project in space group P-6m2, lies 2 meV per atom above the crystal, which counts as a tie, and has nearly the same volume."]}, "run_times": {"relaxation_and_ground_state": ["The learned potential PET-MAD, first guess at the structure, which DFT may not use (16 atoms): 10 s on 4 vCPUs (AMD EPYC).", "r²SCAN single point, 3 runs (16 atoms): from 33 s (108 k-points, light settings) to 64 s (32 k-points, spin-polarised) on 4 vCPUs (Intel Xeon), summing to 2.6 min.", "r²SCAN single point, 12 runs (spin-polarised): from 19 s (32 atoms, 48 k-points, light settings) to 3.3 min (16 atoms, 847 k-points) on 16 vCPUs, summing to 13 min.", "r²SCAN relaxation, 3 runs (spin-polarised, 5 steps): from 46 s (16 atoms, 120 k-points) to 2.6 min (32 atoms, 72 k-points) on 16 vCPUs, summing to 4.3 min.", "r²SCAN single point with band energies (32 atoms, 324 k-points, bands at 83 k-points, spin-polarised): 3.2 min on 16 vCPUs (Intel Xeon).", "Together these used 5.7 vCPU-hours."]}}